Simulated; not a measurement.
{"formula": "BaTi4S8", "space_group": "R-3m", "property": "a calculation that gave no result", "of": {"calculation": "magnetocrystalline anisotropy", "settings": {"functional": "r2SCAN", "self-consistent": false}}, "method": {"name": "magnetocrystalline anisotropy, for the crystal as relaxed in r²SCAN", "program": "dft"}, "caution": "The crystal's structure or ground state is in some doubt; see the notes after the results.", "structure": {"cell": {"a": 6.887, "c": 22.863}, "sites": [["Ba", "3a", 0, 0, 0], ["Ti", "3b", 0, 0, 0.5], ["Ti", "9d", 0.5, 0, 0.5], ["S", "6c", 0, 0, 0.2283], ["S", "18h", 0.1651, 0.8349, 0.5624]], "relaxed_in": "r²SCAN", "starting_structure": "a calculated one from the Alexandria database"}, "ground_state": {"method": "r²SCAN", "program": "dft", "energy_above_hull_meV_per_atom": 0, "magnetic_order": "ferromagnetic", "kind_of_order_is_decided_in_this_method": false}, "notes_on_the_results": {"notes": ["The anisotropy is not settled, since the spins' response to spin–orbit coupling could not be solved.", "The remaining notes are on the crystal's structure and ground state.", "The magnetic order is undecided, since the lowest states are too close to rank with confidence. DFT often gives a metal weak moments that the real one lacks, so this one's may not be real."]}, "run_times": {"this_calculation": ["r²SCAN single point with force-theorem magnetic anisotropy, stopped by an error (13 atoms, 196 k-points, spin-polarised): 62 s on 16 vCPUs (AMD EPYC)."]}}